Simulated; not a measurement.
{"formula": "MgGaAlO4", "space_group": "P4_122", "property": "second-order optical susceptibility", "method": {"name": "the symmetry of the structure as r²SCAN relaxed it, within 0.03 Å", "program": "dft", "known_error": "It is exact for that structure, but the relaxation can lose a weak distortion, and can't find one that the starting structure's symmetry forbids."}, "notes": ["It is zero at low frequency, since the point group allows only d₁₄ = −d₂₅, which Kleinman's symmetry forbids there. At higher frequencies d₁₄ needn't be zero.", "The remaining notes are on the crystal's structure and ground state.", "The gap in r²SCAN is typically 20 to 30% too narrow, by our tests."], "structure": {"cell": {"a": 5.769, "c": 8.107}, "sites": [["Mg", "4a", 0, 0.2483, 0], ["Ga", "4c", 0.254, 0.254, 0.375], ["Al", "4b", 0.5, 0.2478, 0], ["O", "8d", 0.0183, 0.2653, 0.7474], ["O", "8d", 0.2648, 0.4854, 0.985]], "relaxed_in": "r²SCAN", "starting_structure": "a calculated one from the Open Quantum Materials Database"}, "values": {"powder_d_pm_per_V": 0.0, "largest_d_with_pump_and_harmonic_polarised_alike_pm_per_V": 0.0}, "ground_state": {"method": "r²SCAN", "program": "dft", "energy_above_hull_meV_per_atom": 0, "magnetic_order": "none"}}